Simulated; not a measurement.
{"series": "The ions of FeClₙ(CO)3, in the gas", "what_changes": "the number of Cl ligands, n", "about": "These values are gathered from the members' own records, and the series may have further members that aren't given here. A pair of members is compared in the methods that have both. The methods disagree on it if two put it in opposite orders, each by more than any stated margin, and it's otherwise too close to tell if one is within that margin. Signs are counted likewise. A percentage is null where the mean size is within the margin. Agreement between methods doesn't show that they're right.", "quantities": [{"quantity": "the vertical ionisation energy, in eV", "methods_and_checks": ["Single points in PySCF, in a triple-zeta basis with diffuse functions (quadruple zeta for CCSD(T)), on ωB97X-D3(BJ) structures, with a shared spin–orbit shift and, unless the value is vertical, zero-point energy. A member may never have been made. The check that follows covers only the members that are marked as within it. On 24 measured vertical ionisation energies of transition metals' compounds (d⁰ and d¹⁰ halides and oxides, metallocenes and two carbonyls), ωB97M-V is off by a mean of 0.22 eV (2.3%), which passes the limit of 5% that was set beforehand, as do its trends."], "members": [{"member": "Fe(CO)3", "note": "CCSD(T) is unsure, since its triples move it by 0.67 eV for this value. In the reference determinant of CCSD(T), Fe(CO)3 is a mixture of spins (⟨S²⟩ is 2.20, against 2.00 for a pure triplet), which makes CCSD(T) and B2GP-PLYP-D3(BJ) less sure.", "ωB97M-V": 7.28, "PBE0-D3(BJ)": 7.5, "r²SCAN-D4": 8.07, "B2GP-PLYP-D3(BJ)": 7.74, "CCSD(T)": 7.5}, {"member": "FeCl(CO)3", "note": "The methods disagree on the spin of FeCl(CO)3: the quartet is lower in ωB97M-V, by up to 0.09 eV. The relaxed FeCl(CO)3 is taken as the doublet in every method.", "ωB97M-V": 8.44, "PBE0-D3(BJ)": 8.51, "r²SCAN-D4": 8.8, "B2GP-PLYP-D3(BJ)": 9.14, "CCSD(T)": 8.64}, {"member": "FeCl2(CO)3", "note": "The methods disagree on the spin of FeCl2(CO)3: the triplet is lower in r²SCAN-D4, by up to 0.37 eV. The relaxed FeCl2(CO)3 is taken as the quintet in every method. The methods disagree on the spin of FeCl2(CO)3: the singlet is lower in r²SCAN-D4, by up to 0.57 eV. The relaxed FeCl2(CO)3 is taken as the quintet in every method.", "ωB97M-V": 9.21, "PBE0-D3(BJ)": 8.94, "r²SCAN-D4": 8.71, "B2GP-PLYP-D3(BJ)": 9.03}], "agreement": {"margin": 0.05, "all methods": {"on_each_member's_sign": {"agree": 3, "disagree": 0}, "on_each_pair's_order": {"agree": 2, "disagree": 1}}, "PBE0-D3(BJ) against ωB97M-V": {"on_each_member's_sign": {"agree": 3, "disagree": 0}, "on_each_pair's_order": {"agree": 3, "disagree": 0}, "mean_difference": 0.00667, "mean_absolute_difference_as_percent_of_the_mean_size": 2.2, "mean_absolute_difference_in_changes_between_members_as_percent_of_their_mean_size": 25.4}, "r²SCAN-D4 against ωB97M-V": {"on_each_member's_sign": {"agree": 3, "disagree": 0}, "on_each_pair's_order": {"agree": 2, "disagree": 1}, "mean_difference": 0.217, "mean_absolute_difference_as_percent_of_the_mean_size": 6.6, "mean_absolute_difference_in_changes_between_members_as_percent_of_their_mean_size": 66.8}, "B2GP-PLYP-D3(BJ) against ωB97M-V": {"on_each_member's_sign": {"agree": 3, "disagree": 0}, "on_each_pair's_order": {"agree": 2, "disagree": 1}, "mean_difference": 0.327, "mean_absolute_difference_as_percent_of_the_mean_size": 5.4, "mean_absolute_difference_in_changes_between_members_as_percent_of_their_mean_size": 45.6}, "CCSD(T) against ωB97M-V": {"on_each_member's_sign": {"agree": 2, "disagree": 0}, "on_each_pair's_order": {"agree": 1, "disagree": 0}, "mean_difference": 0.21, "mean_absolute_difference_as_percent_of_the_mean_size": 2.7, "mean_absolute_difference_in_changes_between_members_as_percent_of_their_mean_size": 1.7}}}, {"quantity": "the adiabatic ionisation energy, in eV", "methods_and_checks": ["Single points in PySCF, in a triple-zeta basis with diffuse functions (quadruple zeta for CCSD(T)), on ωB97X-D3(BJ) structures, with a shared spin–orbit shift and, unless the value is vertical, zero-point energy. A member may never have been made. Each ion has the lowest form that any start reached. Other isomers weren't searched for, and may lie lower. The check that follows covers only the members that are marked as within it. On 23 measured adiabatic ionisation energies of transition metals' compounds (small oxides, carbonyls, Cp compounds and three monofluorides), ωB97M-V is off by a mean of 0.22 eV (2.9%), which passes the limit of 5% that was set beforehand, as do its trends."], "members": [{"member": "Fe(CO)3", "note": "It's within the check. ωB97M-V is 0.54 eV from CCSD(T) for this value, so the main value is unsure. CCSD(T) is unsure, since its triples move it by 0.91 eV for this value. Its own record has more doubts.", "ωB97M-V": 6.62, "PBE0-D3(BJ)": 7.05, "r²SCAN-D4": 7.84, "B2GP-PLYP-D3(BJ)": 7.31, "CCSD(T)": 7.16}, {"member": "FeCl(CO)3", "note": "The methods disagree on the spin of FeCl(CO)3: the quartet is lower in ωB97M-V, by up to 0.09 eV. The relaxed FeCl(CO)3 is taken as the doublet in every method. ωB97M-V is 0.38 eV from CCSD(T) for this value, so the main value is unsure. Its own record has more doubts.", "ωB97M-V": 7.4, "PBE0-D3(BJ)": 7.73, "r²SCAN-D4": 8.54, "B2GP-PLYP-D3(BJ)": 8.29, "CCSD(T)": 7.79}, {"member": "FeCl2(CO)3", "note": "The methods disagree on the spin of FeCl2(CO)3: the triplet is lower in r²SCAN-D4, by up to 0.37 eV. The relaxed FeCl2(CO)3 is taken as the quintet in every method. The methods disagree on the spin of FeCl2(CO)3: the singlet is lower in r²SCAN-D4, by up to 0.57 eV. The relaxed FeCl2(CO)3 is taken as the quintet in every method. Its own record has more doubts.", "ωB97M-V": 8.87, "PBE0-D3(BJ)": 8.64, "r²SCAN-D4": 8.41, "B2GP-PLYP-D3(BJ)": 8.71}], "agreement": {"margin": 0.05, "all methods": {"on_each_member's_sign": {"agree": 3, "disagree": 0}, "on_each_pair's_order": {"agree": 2, "disagree": 1}}, "PBE0-D3(BJ) against ωB97M-V": {"on_each_member's_sign": {"agree": 3, "disagree": 0}, "on_each_pair's_order": {"agree": 3, "disagree": 0}, "mean_difference": 0.177, "mean_absolute_difference_as_percent_of_the_mean_size": 4.3, "mean_absolute_difference_in_changes_between_members_as_percent_of_their_mean_size": 29.3}, "r²SCAN-D4 against ωB97M-V": {"on_each_member's_sign": {"agree": 3, "disagree": 0}, "on_each_pair's_order": {"agree": 2, "disagree": 1}, "mean_difference": 0.633, "mean_absolute_difference_as_percent_of_the_mean_size": 12.3, "mean_absolute_difference_in_changes_between_members_as_percent_of_their_mean_size": 74.7}, "B2GP-PLYP-D3(BJ) against ωB97M-V": {"on_each_member's_sign": {"agree": 3, "disagree": 0}, "on_each_pair's_order": {"agree": 3, "disagree": 0}, "mean_difference": 0.473, "mean_absolute_difference_as_percent_of_the_mean_size": 7.6, "mean_absolute_difference_in_changes_between_members_as_percent_of_their_mean_size": 46.7}, "CCSD(T) against ωB97M-V": {"on_each_member's_sign": {"agree": 2, "disagree": 0}, "on_each_pair's_order": {"agree": 1, "disagree": 0}, "mean_difference": 0.465, "mean_absolute_difference_as_percent_of_the_mean_size": 6.6, "mean_absolute_difference_in_changes_between_members_as_percent_of_their_mean_size": 19.2}}}, {"quantity": "the adiabatic electron affinity, in eV", "methods_and_checks": ["Single points in PySCF, in a triple-zeta basis with diffuse functions (quadruple zeta for CCSD(T)), on ωB97X-D3(BJ) structures, with a shared spin–orbit shift and, unless the value is vertical, zero-point energy. A member may never have been made. Each ion has the lowest form that any start reached. Other isomers weren't searched for, and may lie lower. The check that follows covers only the members that are marked as within it. On 36 measured adiabatic electron affinities of transition metals' compounds (mostly oxides and carbonyls, with only two halides), ωB97M-V is off by a mean of 0.20 eV (9.8%), which passes the limit of 12% that was set beforehand, as do its trends."], "members": [{"member": "Fe(CO)3", "note": "The methods disagree on the spin of Fe(CO)3⁻: the quartet is lower in B2GP-PLYP-D3(BJ), by up to 0.21 eV. The relaxed Fe(CO)3⁻ is taken as the doublet in every method. ωB97M-V is 0.39 eV from CCSD(T) for this value, so the main value is unsure. Its own record has more doubts.", "ωB97M-V": 1.36, "PBE0-D3(BJ)": 1.58, "r²SCAN-D4": 1.91, "B2GP-PLYP-D3(BJ)": 1.48, "CCSD(T)": 1.75}, {"member": "FeCl(CO)3", "note": "The methods disagree on the spin of FeCl(CO)3: the quartet is lower in ωB97M-V, by up to 0.09 eV. The relaxed FeCl(CO)3 is taken as the doublet in every method. In the reference determinant of CCSD(T), FeCl(CO)3⁻ is a mixture of spins (⟨S²⟩ is 2.64, against 2.00 for a pure triplet), which makes CCSD(T) and B2GP-PLYP-D3(BJ) less sure.", "ωB97M-V": 2.5, "PBE0-D3(BJ)": 2.75, "r²SCAN-D4": 3.02, "B2GP-PLYP-D3(BJ)": 1.98, "CCSD(T)": 2.75}, {"member": "FeCl2(CO)3", "note": "The methods disagree on the spin of FeCl2(CO)3: the triplet is lower in r²SCAN-D4, by up to 0.37 eV. The relaxed FeCl2(CO)3 is taken as the quintet in every method. The methods disagree on the spin of FeCl2(CO)3: the singlet is lower in r²SCAN-D4, by up to 0.57 eV. The relaxed FeCl2(CO)3 is taken as the quintet in every method. Its own record has more doubts.", "ωB97M-V": 2.4, "PBE0-D3(BJ)": 2.84, "B2GP-PLYP-D3(BJ)": 2.76}]}, {"quantity": "the peak of the total cross section for ionisation by electrons, in Å²", "methods_and_checks": ["The binary-encounter-Bethe (BEB) model, on PySCF's Hartree–Fock orbitals with its threshold moved to DFT's ionisation energy, or on G₀W₀'s levels from ωB97X-D3(BJ). Both have core potentials beyond Ne. On 1 measured peak cross section of a transition metal's compound, BEB on Hartree–Fock's levels is off by 0.30 Å² (2.0%), but that is too few to judge."], "members": [{"member": "Fe(CO)3", "note": "In the reference determinant of CCSD(T), Fe(CO)3 is a mixture of spins (⟨S²⟩ is 2.20, against 2.00 for a pure triplet), which makes CCSD(T) and B2GP-PLYP-D3(BJ) less sure.", "BEB on Hartree–Fock's levels": 11.1, "BEB on G₀W₀'s levels": 13.7}, {"member": "FeCl(CO)3", "note": "The methods disagree on the spin of FeCl(CO)3: the quartet is lower in ωB97M-V, by up to 0.09 eV. The relaxed FeCl(CO)3 is taken as the doublet in every method.", "BEB on Hartree–Fock's levels": 13.5, "BEB on G₀W₀'s levels": 16.1}, {"member": "FeCl2(CO)3", "note": "The methods disagree on the spin of FeCl2(CO)3: the triplet is lower in r²SCAN-D4, by up to 0.37 eV. The relaxed FeCl2(CO)3 is taken as the quintet in every method. The methods disagree on the spin of FeCl2(CO)3: the singlet is lower in r²SCAN-D4, by up to 0.57 eV. The relaxed FeCl2(CO)3 is taken as the quintet in every method.", "BEB on Hartree–Fock's levels": 16.4, "BEB on G₀W₀'s levels": 18.9}], "agreement": {"BEB on G₀W₀'s levels against BEB on Hartree–Fock's levels": {"on_each_member's_sign": {"agree": 3, "disagree": 0}, "on_each_pair's_order": {"agree": 3, "disagree": 0}, "mean_difference": 2.57, "mean_absolute_difference_as_percent_of_the_mean_size": 18.8, "mean_absolute_difference_in_changes_between_members_as_percent_of_their_mean_size": 1.9}}}, {"quantity": "the mean static electronic polarisability, in Å³", "methods_and_checks": ["ωB97M-V without its VV10 term, in PySCF, with all electrons in x2c-TZVPPall and diffuse functions. The polarisability is the electronic part alone, from the dipole in small static fields. The check that follows covers only the members that are marked as within it. On 16 measured polarisabilities (of hydrides, halides, three metallocenes and OsO4), ωB97M-V is off by a mean of 0.31 Å³ (3.6%), which passes the limit of 6% that was set beforehand, as do its trends."], "members": [{"member": "Fe(CO)3", "note": "In the reference determinant of CCSD(T), Fe(CO)3 is a mixture of spins (⟨S²⟩ is 2.20, against 2.00 for a pure triplet), which makes CCSD(T) and B2GP-PLYP-D3(BJ) less sure.", "ωB97M-V": 12.6}, {"member": "FeCl(CO)3", "note": "The methods disagree on the spin of FeCl(CO)3: the quartet is lower in ωB97M-V, by up to 0.09 eV. The relaxed FeCl(CO)3 is taken as the doublet in every method.", "ωB97M-V": 13.2}, {"member": "FeCl2(CO)3", "note": "The methods disagree on the spin of FeCl2(CO)3: the triplet is lower in r²SCAN-D4, by up to 0.37 eV. The relaxed FeCl2(CO)3 is taken as the quintet in every method. The methods disagree on the spin of FeCl2(CO)3: the singlet is lower in r²SCAN-D4, by up to 0.57 eV. The relaxed FeCl2(CO)3 is taken as the quintet in every method.", "ωB97M-V": 14.6}]}]}